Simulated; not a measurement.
{"formula": "BaSr7Mo8O24", "space_group": "P2", "property": "Bader charges", "method": {"name": "r²SCAN+U (U = 2.7 eV on Mo), with Bader's analysis of the density", "program": "our DFT code", "known_error": "In our tests on over 100 crystals, our DFT code's and VASP's mean charges of an element differed by 0.01 e in the median, and by about 0.3 e at most, in perchlorates, where our DFT code's match a calculation with all the electrons."}, "notes": ["A Bader charge is not an oxidation state: in a salt it's usually smaller, and in an alloy it also counts how the atoms share the space.", "Our own script averages the atoms' charges, and gives any maximum of the density on a bond between two like atoms of a non-metal or metalloid to those atoms.", "The remaining notes are on the crystal's structure and ground state.", "The gap in r²SCAN+U may be too narrow, but a U on Mo or W can also open a gap in a crystal that is really a metal.", "r²SCAN+U can choose the wrong magnetic order, or give one to a crystal that really has none.", "With a U, an order of the d orbitals can distort a crystal far more than it really does."], "values": {"mean_charges_e": {"Ba": 1.56, "Sr": 1.64, "Mo": 2.33, "O": -1.32}, "mean_basin_volumes_Å3": {"Ba": 20.7, "Sr": 16.0, "Mo": 10.2, "O": 12.7}}, "structure": {"cell": {"a": 7.892, "b": 8.129, "c": 8.077, "beta": 90.08}, "sites": [["Ba", "1a", 0, 0, 0], ["Sr", "1a", 0, 0.4987, 0], ["Sr", "1b", 0, 0.0047, 0.5], ["Sr", "1b", 0, 0.5002, 0.5], ["Sr", "1c", 0.5, 0.0134, 0], ["Sr", "1c", 0.5, 0.5113, 0], ["Sr", "1d", 0.5, 0.0168, 0.5], ["Sr", "1d", 0.5, 0.5193, 0.5], ["Mo", "2e", 0.2509, 0.2588, 0.2514], ["Mo", "2e", 0.2508, 0.2588, 0.7483], ["Mo", "2e", 0.251, 0.7567, 0.2511], ["Mo", "2e", 0.251, 0.7567, 0.7489], ["O", "2e", 0.0004, 0.2543, 0.7747], ["O", "2e", 0.0001, 0.7688, 0.7171], ["O", "2e", 0.22, 0.2345, 0.4953], ["O", "2e", 0.2208, 0.7302, 0.9948], ["O", "2e", 0.2404, 0.5125, 0.2746], ["O", "2e", 0.2409, 0.5036, 0.7248], ["O", "2e", 0.2654, 0.003, 0.2322], ["O", "2e", 0.2652, 0.013, 0.7682], ["O", "2e", 0.279, 0.2806, 0.005], ["O", "2e", 0.2851, 0.7793, 0.5051], ["O", "2e", 0.4996, 0.2688, 0.2814], ["O", "2e", 0.4999, 0.744, 0.2191]], "relaxed_in": "r²SCAN+U (U = 2.7 eV on Mo)", "starting_structure": "a guess, made by putting other elements into another crystal's structure, and relaxing or resizing it with learned potentials"}, "ground_state": {"method": "r²SCAN+U", "program": "our DFT code", "energy_above_hull_meV_per_atom": 3, "magnetic_order": "antiferromagnetic"}, "notes_on_the_results": {"notes": ["The remaining notes are on the crystal's structure and ground state.", "The crystal's structure is within 0.1 Å of space group Pmm2.", "The crystal's relaxation began in space group Pm-3m with 40 atoms in the primitive cell, and didn't keep that symmetry."]}, "run_times": {"this_property": ["Our DFT code, r²SCAN+U single point with Bader charges (40 atoms, 90 k-points, spin-polarised): 6.7 min on 16 vCPUs (Intel Xeon)."]}}